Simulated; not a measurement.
{"material": "amorphous SiO₂/largely crystalline HfO₂ with an oxide layer of Al, at 3.6×10¹⁴ cations/cm²", "family": "thinner and thicker dipole layers between amorphous silica and largely crystalline hafnia", "design": {"dopant": "Al", "codopant": null, "share": 50, "cations": 4}, "added_cations_1e14_per_cm2": {"Al": 3.63}, "method": "Learned potentials made this structure. NEP89 quenched the two films, and PET-MAD relaxed them, and then, with every mass set to 25 u, melted the middle of the stack at 5000 K, held it at 3200 K for 4.5 ps, cooled it to 1400 K in 9 ps and then to 100 K, and relaxed it. r²SCAN at 500 eV (PAW, Γ point, dipole correction) then relaxed it for up to 12 steps, towards 0.12 eV/Å. Atoms tagged 0 stayed where the potentials put them, and those tagged 2 moved as one body. The undoped stacks' and crystalline oxides' values were calculated beforehand in the DFT code, with the same PAW files. A threshold shift is the vacuum step of a blank, which is the same stack with a layer of HfO₂, less this stack's. The blank's layer has as many cations as this one. What HSE06 adds to the blank is taken from a blank with eight. No cell was tested for whether bonds still join the silica to the hafnia.", "check_against_measurements": "At this dose the method failed its check. With La, Al and Y, mean shifts from the blank were 0.165 V off, where predicting no shift gives 0.166, though the three came out in the measured order. From the stack with no layer, which wasn't the check's zero, they were 0.05 V off. The measured values were interpolated or scaled from other doses, and the other elements and quantities are unchecked at this one. Measured with Al alone, in other stacks: +40 mV for each 10¹⁴/cm² (Suarez-Segovia et al., IEEE Electron Device Letters), and +0.12 V for 0.56 nm of its oxide (Zheng et al., IEEE Transactions on Electron Devices, 2022).", "limits": "There is no silicon channel, gate metal or fixed charge, and the layer was put at the interface by hand. The potentials have no explicit long-range electrostatics. PET-MAD's energies favour large dipoles more than r²SCAN's do, so it probably exaggerates differences between layers. The slab's free faces can set its gap. The melt's height is fixed by an assumed volume for each oxide, which the added thickness mostly repeats.", "note": "This is one small glass. Its step scatters from glass to glass by 0.6 to 1.2 V, depending on the layer, so only the mean of many is a prediction. A state's shares are as the DFT code divides it among the atoms, and another division would give other shares.", "zero_of_the_shifts": "The blank only adds HfO₂ to HfO₂, which should shift nothing, yet its vacuum step lies 0.21 ± 0.05 V from that of the stack with no layer, for an unknown cause. So the zero of these shifts is unsure by about that much, and those from the blank were mostly more negative than the measured ones.", "threshold_shift_of_all_cells_V": {"mean": 0.254, "standard_error": 0.081, "cells": 128, "mean_from_the_stack_with_no_layer": 0.468}, "r2SCAN": {"vacuum_step_hafnia_less_silica_eV": 0.271, "slab_gap_eV": 3.783, "highest_filled_state_shares": {"O": 0.95, "Si": 0.0, "Hf": 0.05, "Al": 0.0}, "lowest_empty_state_shares": {"O": 0.61, "Si": 0.12, "Hf": 0.25, "Al": 0.02}, "threshold_shift_V": -0.934, "largest_force_left_eV_per_angstrom": 0.111, "dopants": {"Al": {"effective_coordination_number": 4.18, "oxygen_bond_angstrom": 1.771, "share_of_its_oxygens_on_Si": 0.67, "share_of_its_oxygens_on_Hf": 0.6}}, "Si_O_Si_bridges": 41, "oxygens_on_one_Si": 14, "O_O_bonds": 0}, "structure_from_the_learned_potentials": {"cell_angstrom": [10.5, 10.5, 27.0], "elements": "O O O O O O O O O Si O O Si Si O Si Si Si O O O O O O O Si O O O O O Si O O O O O O O O O O Si Si Si O Si O O O Si O O O Si Si O O Si Si Si O Si O Si Si O O Si O Si Si O Hf O O Hf Hf Hf O O Hf Hf O O O O Hf O O O O Hf Hf Hf Hf Hf O O O O Hf Hf O O O Hf O Hf O O O Hf Hf O O Hf O O Hf O Hf O O O Hf Hf O O O O O O Hf O O O O O O O O O O Al O Al O O O O Al O Al", "tags": "0110111011010100010100100010011100100001110011011111110100010000010011112111221212211112112211111122211222221222112122222212122111112212221211111111111111", "positions_angstrom": [[2.528, 2.356, 7.612], [1.115, 9.707, 9.581], [8.213, 3.693, 12.335], [9.384, 2.866, 5.339], [1.339, 2.34, 9.953], [10.195, 3.63, 14.302], [8.694, 7.125, 11.867], [5.701, 1.542, 7.997], [4.489, 1.898, 10.178], [1.493, 8.107, 9.62], [9.777, 0.232, 5.609], [2.258, 7.579, 10.859], [1.121, 2.605, 8.386], [8.696, 4.11, 13.891], [4.651, 5.591, 5.069], [5.046, 5.304, 8.224], [5.757, 1.38, 6.384], [9.973, 9.587, 9.566], [10.267, 6.33, 7.425], [8.81, 9.848, 16.366], [6.161, 8.542, 7.727], [0.676, 4.146, 8.229], [4.465, 8.131, 12.609], [8.3, 8.687, 6.057], [2.06, 7.514, 8.21], [2.782, 2.344, 5.993], [4.815, 0.136, 12.123], [6.246, 7.569, 5.284], [6.214, 5.723, 7.192], [10.193, 7.859, 9.833], [0.496, 1.31, 12.08], [8.868, 6.856, 10.303], [2.756, 3.814, 5.306], [6.211, 10.37, 5.91], [7.082, 2.246, 10.329], [10.495, 1.789, 7.545], [9.468, 9.701, 8.063], [2.093, 6.323, 5.9], [4.251, 1.66, 5.771], [5.508, 8.896, 10.271], [9.033, 10.152, 10.682], [7.566, 7.378, 9.535], [6.706, 8.83, 6.23], [8.045, 3.649, 5.926], [5.475, 9.189, 11.872], [5.621, 2.613, 12.431], [3.29, 5.213, 5.888], [1.379, 3.955, 12.176], [2.952, 1.969, 12.194], [4.987, 6.604, 9.195], [4.451, 1.658, 11.772], [5.574, 4.015, 9.048], [7.786, 1.234, 12.904], [1.849, 9.529, 12.907], [1.117, 7.121, 6.939], [7.186, 2.509, 11.949], [1.428, 1.684, 5.345], [7.371, 4.934, 5.097], [9.78, 4.975, 8.191], [1.522, 2.475, 11.57], [6.162, 5.963, 5.586], [6.855, 2.518, 5.949], [9.676, 9.382, 6.493], [8.59, 4.231, 7.366], [10.389, 1.69, 5.913], [6.046, 7.85, 9.173], [3.717, 4.89, 7.418], [0.492, 8.458, 6.247], [0.767, 0.173, 13.211], [9.29, 5.416, 9.694], [5.75, 2.434, 9.338], [7.97, 6.895, 13.368], [3.508, 8.944, 21.931], [1.781, 4.77, 14.001], [6.441, 0.594, 15.575], [6.973, 9.172, 12.446], [1.759, 2.543, 21.5], [1.759, 7.792, 21.498], [8.795, 6.304, 17.736], [7.01, 6.503, 21.867], [2.59, 6.666, 13.49], [3.508, 5.128, 20.4], [5.259, 7.791, 21.499], [3.278, 7.71, 17.828], [8.926, 5.691, 13.867], [3.797, 4.59, 14.284], [6.912, 5.322, 18.326], [0.012, 10.378, 20.4], [10.385, 10.305, 18.394], [1.964, 5.727, 15.902], [0.006, 3.694, 21.924], [5.258, 9.258, 20.111], [6.74, 4.101, 16.763], [5.471, 0.933, 17.667], [5.153, 7.294, 17.666], [10.228, 8.92, 15.492], [3.47, 4.174, 16.396], [1.391, 9.488, 16.338], [0.01, 6.504, 21.867], [3.51, 1.254, 21.873], [1.759, 4.008, 20.109], [4.699, 6.457, 14.146], [1.618, 0.425, 17.674], [8.761, 9.262, 20.107], [1.761, 1.281, 19.919], [8.762, 6.533, 19.912], [8.759, 2.541, 21.493], [0.01, 8.946, 21.924], [8.873, 1.07, 17.667], [7.006, 3.692, 21.92], [5.256, 1.279, 19.913], [7.01, 1.252, 21.864], [6.87, 9.073, 15.965], [1.668, 6.527, 17.691], [5.259, 6.53, 19.915], [0.919, 0.877, 14.623], [5.257, 2.542, 21.494], [8.758, 4.011, 20.105], [8.764, 1.282, 19.911], [0.008, 5.127, 20.398], [1.761, 6.53, 19.915], [7.009, 10.376, 20.398], [8.212, 8.045, 14.503], [3.509, 3.695, 21.926], [4.869, 2.794, 16.801], [7.008, 5.128, 20.398], [3.509, 10.377, 20.404], [0.046, 5.402, 18.34], [3.547, 0.458, 18.212], [6.464, 6.313, 13.247], [5.322, 9.364, 17.254], [10.286, 7.377, 16.73], [1.762, 9.256, 20.107], [8.76, 7.794, 21.495], [7.286, 7.693, 17.364], [3.509, 6.503, 21.87], [0.009, 1.253, 21.87], [5.256, 4.009, 20.104], [8.474, 4.959, 16.372], [7.009, 8.944, 21.924], [7.201, 0.039, 18.307], [3.161, 5.048, 18.168], [5.126, 5.541, 16.258], [5.331, 7.843, 15.365], [8.434, 10.115, 12.327], [9.836, 9.8, 13.378], [2.671, 8.08, 12.474], [0.471, 1.961, 17.188], [7.281, 2.425, 17.643], [1.948, 3.226, 15.376], [7.378, 3.414, 14.677], [0.307, 2.336, 15.432], [9.061, 1.71, 15.656], [7.579, 1.63, 14.756]]}, "structure_after_r2SCAN": {"cell_angstrom": [10.5, 10.5, 27.0], "elements": "O O O O O O O O O Si O O Si Si O Si Si Si O O O O O O O Si O O O O O Si O O O O O O O O O O Si Si Si O Si O O O Si O O O Si Si O O Si Si Si O Si O Si Si O O Si O Si Si O Hf O O Hf Hf Hf O O Hf Hf O O O O Hf O O O O Hf Hf Hf Hf Hf O O O O Hf Hf O O O Hf O Hf O O O Hf Hf O O Hf O O Hf O Hf O O O Hf Hf O O O O O O Hf O O O O O O O O O O Al O Al O O O O Al O Al", "tags": "0110111011010100010100100010011100100001110011011111110100010000010011112111221212211112112211111122211222221222112122222212122111112212221211111111111111", "positions_angstrom": [[2.528, 2.356, 7.612], [1.082, 9.636, 9.621], [8.058, 3.589, 12.538], [9.384, 2.866, 5.339], [1.261, 2.187, 9.911], [10.032, 3.424, 14.418], [8.591, 7.044, 11.819], [5.701, 1.542, 7.997], [4.456, 1.801, 10.158], [1.464, 8.04, 9.635], [9.777, 0.232, 5.609], [2.218, 7.414, 10.826], [1.121, 2.605, 8.386], [8.505, 4.009, 14.216], [4.651, 5.591, 5.069], [5.046, 5.304, 8.224], [5.757, 1.38, 6.384], [9.943, 9.523, 9.569], [10.267, 6.33, 7.425], [8.715, 9.442, 16.195], [6.161, 8.542, 7.727], [0.676, 4.146, 8.229], [4.404, 7.92, 12.56], [8.3, 8.687, 6.057], [2.06, 7.514, 8.21], [2.782, 2.344, 5.993], [4.652, -0.023, 12.112], [6.246, 7.569, 5.284], [6.214, 5.723, 7.192], [10.158, 7.793, 9.816], [0.43, 1.014, 12.013], [8.821, 6.798, 10.271], [2.756, 3.814, 5.306], [6.211, 10.37, 5.91], [7.03, 2.259, 10.364], [10.495, 1.789, 7.545], [9.468, 9.701, 8.063], [2.093, 6.323, 5.9], [4.251, 1.66, 5.771], [5.465, 8.863, 10.256], [8.918, 10.026, 10.631], [7.551, 7.341, 9.469], [6.706, 8.83, 6.23], [8.045, 3.649, 5.926], [5.367, 9.053, 11.878], [5.514, 2.439, 12.44], [3.29, 5.213, 5.888], [1.109, 3.709, 12.096], [2.851, 1.847, 12.134], [4.972, 6.596, 9.186], [4.358, 1.516, 11.749], [5.52, 3.994, 9.049], [7.689, 1.034, 12.807], [1.745, 9.256, 12.867], [1.117, 7.121, 6.939], [7.103, 2.424, 12.014], [1.428, 1.684, 5.345], [7.371, 4.934, 5.097], [9.78, 4.975, 8.191], [1.389, 2.243, 11.535], [6.162, 5.963, 5.586], [6.855, 2.518, 5.949], [9.676, 9.382, 6.493], [8.59, 4.231, 7.366], [10.389, 1.69, 5.913], [6.032, 7.84, 9.166], [3.717, 4.89, 7.418], [0.492, 8.458, 6.247], [0.668, -0.104, 13.182], [9.263, 5.365, 9.682], [5.716, 2.412, 9.366], [7.883, 6.615, 13.274], [3.326, 8.341, 21.696], [1.586, 4.49, 13.907], [6.296, 0.152, 15.41], [6.857, 9.018, 12.447], [1.578, 1.941, 21.266], [1.578, 7.19, 21.264], [8.589, 5.784, 17.523], [6.829, 5.9, 21.633], [2.501, 6.388, 13.407], [3.327, 4.526, 20.166], [5.078, 7.189, 21.265], [3.029, 7.27, 17.713], [8.982, 5.525, 13.721], [3.627, 4.26, 14.119], [6.914, 4.674, 18.098], [-0.169, 9.776, 20.165], [10.245, 9.814, 18.156], [1.818, 5.383, 15.752], [-0.175, 3.091, 21.69], [5.076, 8.656, 19.877], [6.449, 3.55, 16.561], [5.273, 0.483, 17.474], [4.901, 6.925, 17.474], [10.042, 8.402, 15.316], [3.298, 3.761, 16.207], [1.204, 9.029, 16.053], [-0.172, 5.902, 21.632], [3.329, 0.651, 21.639], [1.578, 3.405, 19.874], [4.598, 6.085, 14.028], [1.435, -0.005, 17.396], [8.58, 8.66, 19.873], [1.58, 0.678, 19.684], [8.581, 5.931, 19.678], [8.578, 1.939, 21.259], [-0.172, 8.343, 21.69], [8.726, 0.613, 17.496], [6.825, 3.09, 21.686], [5.074, 0.677, 19.678], [6.829, 0.65, 21.63], [6.776, 8.69, 15.977], [1.446, 6.058, 17.553], [5.078, 5.928, 19.681], [0.858, 0.627, 14.566], [5.076, 1.94, 21.26], [8.577, 3.408, 19.871], [8.583, 0.68, 19.677], [-0.173, 4.525, 20.164], [1.58, 5.927, 19.681], [6.828, 9.773, 20.164], [8.018, 7.74, 14.442], [3.328, 3.092, 21.692], [4.668, 2.345, 16.603], [6.827, 4.525, 20.164], [3.328, 9.774, 20.17], [-0.182, 4.831, 18.078], [3.339, 0.037, 17.948], [6.396, 5.987, 13.139], [5.078, 8.932, 17.102], [10.088, 6.919, 16.632], [1.58, 8.654, 19.872], [8.579, 7.192, 21.261], [7.103, 7.205, 17.318], [3.327, 5.9, 21.636], [-0.172, 0.65, 21.636], [5.075, 3.406, 19.87], [8.141, 4.645, 15.857], [6.828, 8.341, 21.69], [7.036, -0.526, 18.012], [2.945, 4.549, 17.987], [4.956, 5.098, 16.138], [5.216, 7.394, 15.314], [8.325, 9.929, 12.27], [9.723, 9.537, 13.301], [2.619, 7.841, 12.467], [0.289, 1.588, 17.097], [7.058, 1.914, 17.489], [1.798, 2.882, 15.211], [7.105, 2.97, 14.649], [0.14, 2.031, 15.361], [8.911, 1.339, 15.525], [7.428, 1.234, 14.64]]}, "run_times": ["melt and quench of 2 cells with the learned potential PET-MAD, 64 runs (154 atoms): 1,910 to 7,190 s each on 4 vCPUs (AMD EPYC, Intel Xeon).", "r²SCAN relaxation, 128 runs (154 atoms): 103 to 840 s each on 16 vCPUs (AMD EPYC, Intel Xeon).", "HSE06 single point, 4 runs (154 atoms): 361 to 595 s each on 16 vCPUs (AMD EPYC)."]}